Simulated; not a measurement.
{"formula": "Ta2Ga2Al", "space_group": "C2/c", "property": "optical response and colour of a metal", "method": {"name": "r²SCAN", "program": "dft", "known_error": "In our tests on 21 metals, its reflectance near 633 nm missed the measured one by 4 percentage points in the median, but by 19 to 28 in copper, TiN and AuAl₂, and in an earlier test by 38 in VN."}, "notes": ["The spectrum is that of independent particles, without local fields or spin–orbit coupling. The free electrons' damping isn't calculated, but taken as 0.1 eV. The transitions between bands are smeared by 0.1 eV, and their lifetimes, which would smooth peaks and dips, are left out.", "A reflectance is a flat surface's at normal incidence, and the colour is that of its mirror reflection in daylight. They and ε are means over polarisations. The film is free-standing and has that mean ε, and the sunlight is AM1.5G. The sphere is far smaller than the wavelength, and a value for a range is a mean over photon energy.", "The lowest plasmon is taken as the first energy at which ε₁ rises through zero with an ε₂ under 2, or under 5 if that zero is sharp. The strongest peak of energy loss can lie far higher. Over 8 eV ε₁ often grazes zero, so the plasmon can be many eV wide, and another zero could have counted. Its energy hasn't been tested against measurement."], "structure": {"cell": {"a": 9.077, "b": 5.181, "c": 6.999, "beta": 106.61}, "sites": [["Ta", "8f", 0.1639, 0.1372, 0.1389], ["Ga", "8f", 0.1248, 0.363, 0.4825], ["Al", "4e", 0, 0.7442, 0.25]], "relaxed_in": "r²SCAN", "starting_structure": "a calculated one from the Alexandria database"}, "values": {"unscreened_plasma_energy_of_free_electrons_eV": 3.76, "least_unscreened_plasma_energy_over_polarisations_eV": 3.53, "polarisation_of_plasmon_and_onset": "in the direction in which the crystal conducts best", "lowest_plasmon_eV": 18.45, "interband_onset_eV": null, "reflectance_percent": {"450 nm": 45, "550 nm": 50, "633 nm": 50, "650 nm": 50}, "permittivity_at_633_nm": {"ε1": 5.5, "ε2": 20}, "interband_ε2": {"0.5 eV": 51, "0.75 eV": 31, "1 eV": 26, "1.25 eV": 25, "1.5 eV": 24, "2 eV": 20, "3 eV": 15, "5 eV": 14}, "colour_CIELAB": {"L*": 76, "a*": -1, "b*": 4, "C*": 4}, "sunlight_absorbed_by_an_opaque_piece_percent": 47, "daylight_through_a_10_nm_film_percent": 23, "width_of_hyperbolic_range_eV": 0.0, "absorption_of_a_small_sphere_in_water_um2_per_um3": {"400 to 700 nm": 12, "700 to 1350 nm": 5.4}, "mean_interband_ε2_from_800_to_2500_nm": 29}, "ground_state": {"method": "r²SCAN", "program": "dft", "energy_above_hull_meV_per_atom": 80, "magnetic_order": "none"}, "notes_on_the_results": {"notes": ["The free electrons' plasma energy is 3.76 eV (4.1 nearly perpendicular to the ab plane, 3.6 at 6° from a and 3.5 along b). The plasmon is given for light polarised in the direction in which the crystal conducts best. That polarisation's ε₁ first rises through zero at 1.14 eV, but with an ε₂ of 22 that is too damped to count as a plasmon. The lowest zero that is sharp, or has little loss, is the plasmon at 18.45 eV.", "For light polarised in the direction in which the crystal conducts best, the ε₂ of the transitions between bands is already over 1 at 0.3 eV, the lowest energy that is looked at, so no onset is given. A clear window, in which it stays under 1 just above the plasmon, is looked for only where the plasmon lies under 5 eV.", "At 633 nm, depending on the polarisation, the reflectance runs from 46 to 53%, a contrast of 7 points.", "The absorption of a small sphere of it in water has no strong, clear peak between 0.5 and 5 eV, but rises to 35 μm² per μm³ by 5 eV. The sphere's plasmon needs ε₁ near −3.5 and a small ε₂.", "From 5.13 eV to 6.12 eV, ε₁ is negative for one polarisation and positive for another, and that is the widest of several such stretches. But to count as hyperbolic it has to be larger in size than ε₂ in both, and no such range is 0.05 eV wide. Within that stretch it comes nearest at 5.76 eV, where ε is −4.3 + 14i at 34° from c and 1.1 + 12i along b."]}, "run_times": {"this_property": ["r²SCAN single point with independent-particle optics (10 atoms, 400 k-points, 200-point k-mesh for the optics, 125 bands, k·p interpolation between the k-points): 57 s on 16 vCPUs (AMD EPYC)."]}}